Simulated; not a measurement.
{"formula": "AlPSe3S", "space_group": "P1", "property": "lattice thermal conductivity", "of": {"temperature_K": 300}, "method": {"name": "the phonons' Boltzmann equation with three-phonon, four-phonon and isotope scattering, and wave-like tunnelling between branches, on forces from r²SCAN+rVV10", "program": "The DFT code, phono3py 4.13 and FourPhonon 1.3, with our own scripts for the force constants", "known_error": "In our test of r²SCAN near 300 K on 44 crystals that are bonded in three dimensions, it lay typically 13% above single crystals' measured values and 50% above polycrystals', and one in ten was off by a factor of 2."}, "notes": ["Se and S are ordered here on sites with like surroundings, over which a real sample may mix them at random. The conductivity is the ordered model's. Scattering by disorder is left out, so the disordered alloy's may be several times lower, above all where it mixes unlike masses.", "The conductivity is a mean over directions, for the perfect lattice as it is at 0 K, whether or not that survives to this temperature.", "The force constants were fitted to the forces in 296 randomly displaced supercells, with Born charges found by perturbation theory with r²SCAN.", "The strongest bonds set the cubic forces' share, which says little of a loosely held atom.", "The carriers' medians are weighted by the heat that each mode carries, and that of the free path needn't be the product of the other two. These medians follow whichever modes still carry the heat, so more scattering can raise them.", "Branches are counted from the lowest at each wavevector.", "The phonons' mesh has 2,197 wavevectors, and a listed mode's share of the heat is that of all its equivalent wavevectors together. The modes nearest Γ also stand for the longer waves that the mesh misses, so their shares, and those of the lowest frequencies, depend on the mesh.", "Tunnelling between branches is in the conductivity, and is left out of the shares of the heat and of the medians.", "The grains' walls are taken to scatter every phonon. The values by axis within one grain include tunnelling.", "An element's sites are numbered in the order in which the structure lists them.", "Wavevectors q are in the reciprocal axes of the conventional cell.", "The remaining notes are on the crystal's structure and ground state.", "The gap in r²SCAN+rVV10 is typically 20 to 30% too narrow, by our tests."], "values": {"conductivity_W_per_m_K": 4.6, "conductivity_by_axis_W_per_m_K": {"a": 4.1, "b": 4.0, "c": 4.7}, "principal_conductivities_W_per_m_K": [3.9, 4.1, 5.7], "isotopically_pure_conductivity_W_per_m_K": 4.7, "conductivity_in_100_nm_grains_W_per_m_K": 3.0, "conductivity_by_axis_within_one_100_nm_grain_W_per_m_K": {"a": 2.7, "b": 2.6, "c": 3.0}, "frequency_below_which_heat_is_carried_in_100_nm_grains_cm-1": {"50%": 51, "90%": 139}, "percent_of_heat_by_the_lowest_three_branches_in_100_nm_grains": 73, "lattice_thermal_diffusivity_mm2_per_s": 3.1, "isochoric_heat_capacity_MJ_per_m3_K": 1.46, "heat_carriers": {"median_free_path_nm": 43, "median_speed_km_per_s": 2.1, "median_lifetime_ps": 19, "percent_of_heat_capacity_that_carries_half_the_heat": 1.8}, "frequency_below_which_heat_is_carried_cm-1": {"50%": 42, "90%": 118}, "percent_of_heat_by_frequency_cm-1": {"0 to 20": 13, "20 to 40": 33, "40 to 60": 28, "60 to 80": 10, "80 to 100": 4, "100 to 120": 2, "120 to 140": 3, "140 to 160": 2, "over 160": 5}, "percent_of_heat_by_branch": {"1": 33, "2": 25, "3": 23, "4": 3, "5": 3, "6": 2, "7 to 18": 10}, "modes_that_carry_the_most_heat": [{"branch": 3, "at": "q = (0, 0, 1/13)", "equivalent_wavevectors": 2, "frequency_cm-1": 20, "speed_km_per_s": 3.6, "lifetime_ps": 110, "percent_of_heat": 1.4}, {"branch": 3, "at": "q = (1/13, 0, 0)", "equivalent_wavevectors": 2, "frequency_cm-1": 21, "speed_km_per_s": 4.0, "lifetime_ps": 62, "percent_of_heat": 1.0}, {"branch": 3, "at": "q = (0, 1/13, 0)", "equivalent_wavevectors": 2, "frequency_cm-1": 22, "speed_km_per_s": 4.1, "lifetime_ps": 58, "percent_of_heat": 1.0}, {"branch": 1, "at": "q = (1/13, 0, 1/13)", "equivalent_wavevectors": 2, "frequency_cm-1": 9, "speed_km_per_s": 2.1, "lifetime_ps": 200, "percent_of_heat": 0.9}, {"branch": 3, "at": "q = (0, 1/13, 1/13)", "equivalent_wavevectors": 2, "frequency_cm-1": 21, "speed_km_per_s": 4.0, "lifetime_ps": 56, "percent_of_heat": 0.9}, {"branch": 1, "at": "q = (0, 1/13, 0)", "equivalent_wavevectors": 2, "frequency_cm-1": 10, "speed_km_per_s": 2.4, "lifetime_ps": 160, "percent_of_heat": 0.9}, {"branch": 1, "at": "q = (0, 1/13, 1/13)", "equivalent_wavevectors": 2, "frequency_cm-1": 9, "speed_km_per_s": 2.1, "lifetime_ps": 170, "percent_of_heat": 0.8}, {"branch": 3, "at": "q = (1/13, 0, 1/13)", "equivalent_wavevectors": 2, "frequency_cm-1": 24, "speed_km_per_s": 4.4, "lifetime_ps": 35, "percent_of_heat": 0.7}], "heat_capacity_weighted_anharmonic_linewidth_percent_of_frequency": 0.95, "cubic_forces_at_classical_thermal_displacements_percent_of_harmonic": 16, "four_phonon_percent_of_heat_carrying_phonons_scattering": 10, "tunnelling_percent_of_conductivity": 1}, "structure": {"cell": {"a": 5.7, "b": 5.774, "c": 6.051, "alpha": 61.62, "beta": 62.75, "gamma": 89.98}, "sites": [["Al", "1a", 0, 0, 0], ["P", "1a", 0.7588, 0.2481, 0.5092], ["Se", "1a", 0.1212, 0.1493, 0.2516], ["Se", "1a", 0.4078, 0.8826, 0.7619], ["Se", "1a", 0.6384, 0.5944, 0.2527], ["S", "1a", 0.8559, 0.345, 0.7494]], "relaxed_in": "r²SCAN+rVV10", "starting_structure": "a calculated one from the Open Quantum Materials Database"}, "ground_state": {"method": "r²SCAN+rVV10", "program": "dft", "energy_above_hull_meV_per_atom": 10, "magnetic_order": "none"}, "notes_on_the_results": {"notes": ["The direction of the lowest principal value lies 17° from b.", "The conductivity would be 13% higher without four-phonon scattering, and 1% lower in the relaxation-time approximation.", "Our own correction for the longest sound waves, which phono3py's mesh samples poorly, gives 8% of the conductivity.", "By the fitted force constants, the lowest optical mode at Γ is 67 cm⁻¹, with 91% of its kinetic energy on Se (41% on Se3 and 35% on Se1); and the lowest mode of the waves that double the cell, at q = (0, 1/2, 1/2), is 39 cm⁻¹, with 71% of its kinetic energy on Se (37% on Se3 and 30% on Se2) and 11% on S. Under 40 cm⁻¹ the fit can be off by tens of cm⁻¹, and can hide a weak instability. A mode can be low because its atoms are heavy, so these shares needn't show which atom is held most loosely.", "A separate calculation of its harmonic spectrum, by frozen waves, found no imaginary mode at its own wavevectors."]}, "run_times": {"this_property": ["Drawing of randomly displaced supercells: 2 s on 4 vCPUs (Intel Xeon).", "r²SCAN+rVV10 single point, 86 runs: from 4 s to 24 s (both of those: 30 atoms, 9 k-points) on 16 vCPUs, summing to 13 min.", "r²SCAN+rVV10 single point, 214 runs: from 14 s (18 atoms, 12 k-points) to 61 s (30 atoms, 2×2×2 k-mesh) on 4 vCPUs (Intel Xeon), summing to 1.7 h.", "r²SCAN DFPT permittivity and Born charges with their ground state (6 atoms, 5×5×5 k-mesh, further k-points of its own for the field's response): 12 s on 16 vCPUs (AMD EPYC).", "phono3py and FourPhonon, phonon Boltzmann transport with three-phonon scattering and randomly sampled four-phonon processes, after a fit of force constants to given forces (6 atoms, 2,197 three-phonon q-points): 10 min on 16 vCPUs (AMD EPYC).", "Together these used 13 vCPU-hours."]}}